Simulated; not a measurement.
{"formula": "Mg5Rh4Cu", "space_group": "P4/mmm", "property": "optical response and colour of a metal", "method": {"name": "r²SCAN", "program": "dft", "known_error": "In our tests on 21 metals, its reflectance near 633 nm missed the measured one by 4 percentage points in the median, but by 19 to 28 in copper, TiN and AuAl₂, and in an earlier test by 38 in VN."}, "notes": ["The spectrum is that of independent particles, without local fields or spin–orbit coupling. The free electrons' damping isn't calculated, but taken as 0.1 eV. The transitions between bands are smeared by 0.1 eV, and their lifetimes, which would smooth peaks and dips, are left out.", "A reflectance is a flat surface's at normal incidence, and the colour is that of its mirror reflection in daylight. They and ε are means over polarisations. The film is free-standing and has that mean ε, and the sunlight is AM1.5G. The sphere is far smaller than the wavelength, and a value for a range is a mean over photon energy.", "The lowest plasmon is taken as the first energy at which ε₁ rises through zero with an ε₂ under 2, or under 5 if that zero is sharp. The strongest peak of energy loss can lie far higher. Over 8 eV ε₁ often grazes zero, so the plasmon can be many eV wide, and another zero could have counted. Its energy hasn't been tested against measurement."], "values": {"unscreened_plasma_energy_of_free_electrons_eV": 5.69, "least_unscreened_plasma_energy_over_polarisations_eV": 5.51, "polarisation_of_plasmon_and_onset": "none, as they are those of the mean ε", "lowest_plasmon_eV": 15.08, "interband_onset_eV": null, "reflectance_percent": {"450 nm": 58, "550 nm": 61, "633 nm": 63, "650 nm": 64}, "permittivity_at_633_nm": {"ε1": -8.6, "ε2": 14}, "interband_ε2": {"0.5 eV": 54, "0.75 eV": 38, "1 eV": 28, "1.25 eV": 19, "1.5 eV": 18, "2 eV": 14, "3 eV": 7.7, "5 eV": 5.0}, "plasmonic_quality_−ε1/ε2_at_633_nm": 0.6, "colour_CIELAB": {"L*": 82, "a*": -1, "b*": 3, "C*": 3}, "sunlight_absorbed_by_an_opaque_piece_percent": 31, "daylight_through_a_10_nm_film_percent": 30, "width_of_hyperbolic_range_eV": 0.0, "absorption_of_a_small_sphere_in_water_um2_per_um3": {"400 to 700 nm": 24, "700 to 1350 nm": 4.9}, "mean_interband_ε2_from_800_to_2500_nm": 29}, "structure": {"cell": {"a": 3.125, "c": 15.166}, "sites": [["Mg", "1a", 0, 0, 0], ["Mg", "2g", 0, 0, 0.2005], ["Mg", "2g", 0, 0, 0.397], ["Rh", "2h", 0.5, 0.5, 0.1005], ["Rh", "2h", 0.5, 0.5, 0.3038], ["Cu", "1d", 0.5, 0.5, 0.5]], "relaxed_in": "r²SCAN", "starting_structure": "a calculated one from the Alexandria database"}, "ground_state": {"method": "r²SCAN", "program": "dft", "energy_above_hull_meV_per_atom": 24, "magnetic_order": "none"}, "notes_on_the_results": {"notes": ["The free electrons' plasma energy is 5.69 eV (5.8 across c and 5.5 along c). The mean ε₁ first rises through zero at 6.94 eV, but with an ε₂ of 2.3 that is too damped to count as a plasmon. With such a loss a zero counts only if its width is under a fifth of its energy, and this one's width is more than that energy. The lowest zero that is sharp, or has little loss, is the plasmon at 15.08 eV.", "The mean ε₂ of the transitions between bands is already over 1 at 0.3 eV, the lowest energy that is looked at, so no onset is given. A clear window, in which it stays under 1 just above the plasmon, is looked for only where the plasmon lies under 5 eV.", "At 633 nm, depending on the polarisation, it reflects 61% across c and 67% along c, a contrast of 6 points.", "The absorption of a small sphere of it in water has no strong, clear peak between 0.5 and 5 eV, but rises to 94 μm² per μm³ by 5 eV. The sphere's plasmon needs ε₁ near −3.5 and a small ε₂.", "From 6.87 eV to 6.99 eV, ε₁ is negative for one polarisation and positive for another. But to count as hyperbolic it has to be larger in size than ε₂ in both, and no such range is 0.05 eV wide. Within that stretch it comes nearest at 6.96 eV, where ε is 0.04 + 2.4i across c and −0.04 + 2.2i along c."]}, "run_times": {"this_property": ["r²SCAN single point with independent-particle optics (10 atoms, 392 k-points, 137 bands, k·p interpolation between the k-points): 70 s on 4 vCPUs (AMD EPYC)."]}}